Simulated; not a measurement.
{"formula": "Al2VCl8", "space_group": "C2/c", "property": "effective masses", "method": {"name": "r²SCAN+U+rVV10 without spin–orbit coupling or phonons, as the bare bands' conductivity masses, averaged over each edge's carriers at 300 K", "program": "The DFT code and BoltzTraP2 26.3.1"}, "notes": ["A carrier's mass is the harmonic mean over directions.", "The distance to the next band is the least at one k-point, among the states within 0.1 eV of the edge.", "The moments are held in their order, which a real crystal may have lost at 300 K. Another order, even of nearly the same energy, can halve or double a heavy mass.", "Values are capped at 50 mₑ. A heavier mass is only rough, and the interpolation's noise can make it far too light.", "These masses can depend strongly on the U, and with the same U two codes differed by a quarter in one of our tests. Real carriers in such a crystal may hop as small polarons, which are left out.", "Coordinates of k are in the reciprocal axes of the conventional cell.", "The remaining notes are on the crystal's structure and ground state.", "In our tests on five chlorides and bromides, the gap in r²SCAN with a U was up to 1.5 eV too narrow.", "r²SCAN+U+rVV10 can choose the wrong magnetic order, or give one to a crystal that really has none."], "caution": "Some of these results are doubtful; see the notes after them.", "structure": {"cell": {"a": 16.888, "b": 7.51, "c": 11.634, "beta": 131.62}, "sites": [["Al", "8f", 0.0897, 0.2549, 0.0351], ["V", "4e", 0, 1.0091, 0.25], ["Cl", "8f", 0.0703, 0.2282, 0.6873], ["Cl", "8f", 0.0884, 0.251, 0.2203], ["Cl", "8f", 0.1598, 0.015, 0.03], ["Cl", "8f", 0.164, 0.4888, 0.0511]], "relaxed_in": "r²SCAN+U+rVV10 (U = 1 eV on V)", "starting_structure": "a calculated one from the Materials Project"}, "values": {"electron_mass_mₑ": 14, "electron_masses_by_direction_mₑ": {"along b": 4.9, "at 19° from a": "over 50", "at 19° from the normal to the ab plane": "over 50"}, "electron_density_of_states_mass_mₑ": 13, "effective_density_of_conduction_states_at_300_K_per_cm3": 1.2e+21, "conduction_bottom_at": "zone-boundary point k = (0.5, 0.5, 0)", "distance_to_the_next_conduction_band_of_its_spin_eV": 0.01, "hole_mass_mₑ": "over 50", "hole_masses_by_direction_mₑ": {"along b": 24, "at 13° from c": "over 50", "at 13° from the normal to the bc plane": "over 50"}, "hole_density_of_states_mass_mₑ": 20, "effective_density_of_valence_states_at_300_K_per_cm3": 2.2e+21, "valence_top_at": "zone-boundary point k = (0.5, 0.5, −0.5)", "distance_to_the_next_valence_band_of_its_spin_eV": 0.04}, "ground_state": {"method": "r²SCAN+U+rVV10", "program": "dft", "energy_above_hull_meV_per_atom": 24, "magnetic_order": "antiferromagnetic", "kind_of_order_is_decided_in_this_method": false}, "notes_on_the_results": {"notes": ["Electrons, whose edge lies at the zone-boundary point k = (0.5, 0.5, 0): 4.94 mₑ along b, 250 at 19° from a and 840 at 19° from the normal to the ab plane, with a harmonic mean of 14.4. Their density-of-states mass, with all bands and valleys, is 12.9 mₑ. At the edge's own wavevector, the next band of its spin lies 0.12 eV higher. Among the states within 0.1 eV of the edge, that vertical distance falls to about 0.01 eV.", "The valence band comes within 0.02 eV of its top at the zone-boundary point k = (0.5, 0.5, 0) too.", "Holes, whose edge lies at the zone-boundary point k = (0.5, 0.5, −0.5): 24.5 mₑ along b, 1900 at 13° from c and 5500 at 13° from the normal to the bc plane, with a harmonic mean of 72. Their band comes within 0.02 eV of that edge at the zone-boundary point k = (0.5, 0.5, 0), where the gap counts as direct. Their density-of-states mass, with all bands and valleys, is 19.8 mₑ. At the edge's own wavevector, the next band of its spin lies 0.07 eV lower. Among the states within 0.1 eV of the edge, that vertical distance falls to about 0.04 eV.", "The remaining notes are on the crystal's structure and ground state.", "The magnetic order is undecided, since the lowest states are too close to rank with confidence.", "The gap depends on the order: in r²SCAN+U+rVV10 and on the same k-points, another state, with a net moment of 3.0 μB per formula unit, has a gap that is 0.07 eV narrower."], "on_the_method": {"known_error": "We have no test on magnets or on bands as narrow as its electrons' and holes', whose masses depend strongly on the functional and the U, and whose real carriers often hop as small polarons."}}, "run_times": {"this_property": ["r²SCAN+U+rVV10 single point with band energies, 5 runs (22 atoms, 75 k-points, spin-polarised): from 32 s (bands at 1 k-point) to 9.1 min (bands at 320 k-points) on 16 vCPUs, summing to 15 min.", "BoltzTraP2, band interpolation and Boltzmann transport (22 atoms, 10 bands, 78 irreducible k-points): 4 s on 4 vCPUs (AMD EPYC).", "Together these used 4.0 vCPU-hours."]}}